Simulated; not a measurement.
{"property": "energy of a planar fault", "host": "Au", "host_structure": "fcc", "fault": "coherent twin boundary on (1 1 1)", "condition": "−3% of normal strain", "series": ["The coherent twin boundary on (1 1 1) in fcc Au, by normal strain"], "definition": "The energy is the excess over the perfect crystal, for each unit of the fault's area. The strain lies along the normal, with the plane's lattice held. Every functional's energy is at r²SCAN's constant normal stress, and counts the work done against that, which is most of the strain's effect, so their agreement on it says little.", "method": "r²SCAN, with plane waves and PAW, in a periodic cell of 16 atoms with no vacuum, and two boundaries in its 37 Å. The stacking defines the structure, so none was searched for. The atoms and the cell relaxed along the normal, keeping the threefold symmetry. The plane waves faded out smoothly about a cutoff of 420 eV, with Gaussian smearing of 0.2 eV, and energies are taken to zero width. It was relaxed on 21×21×2 k-points, and its energy is on 38×38×3. The DFT code's search for lower electronic states ran on each final structure, and included magnetic ones. PBEsol, RPBE and LDA repeated it as single points on r²SCAN's structures, at 330, 330 and 330 eV. The structures were scaled by 0.990 for PBEsol, 1.018 for RPBE and 0.981 for LDA, which brings the pure host to that functional's own volume. There is no spin–orbit coupling, and no vibration or temperature. Neighbours are listed out to 3.56 Å, or to 1.22 times the nearest one's distance if that is more.", "known_errors": "Against measured intrinsic faults in eight fcc metals, three of them from compilations, the median error was 7% (11 mJ/m²) in r²SCAN, 9% in PBEsol and 21% in RPBE. Other stackings weren't checked, nor any hcp metal but Co. Cells half as long again moved 14 faults' energies by 1.2 mJ/m² (0.5%) on average, and at most by 9 (2.5%). A metal's expansion is an estimate, corrected by the finer mesh's stress and a guessed stiffness, and can differ by 0.05 Å from its relaxed structure's. The effect of strain or of carriers hasn't been checked against measurements.", "fault_energy_mJ_per_m2": {"r2SCAN": 31.7, "PBEsol": 27.6, "RPBE": 30.3, "LDA": 26.5}, "agreement": "The methods agree on the sign. They span 5.2, or 18% of their mean size.", "at_the_fault_r2SCAN": {"energy_for_each_cell_of_the_plane_meV": 14.6, "area_of_that_cell_ang2": 7.37, "on_the_coarser_mesh_mJ_per_m2": 32.1, "expansion_along_the_normal_ang": 0.03, "layers_by_cubic_or_hexagonal_stacking": "cccchccccccchccc", "nearest_inequivalent_atoms": [{"element": "Au", "height_ang": -4.64, "stacking": "cubic", "neighbours_ang": "6 Au at 2.860, 6 Au at 2.916", "bader_charge_e": 0.0}, {"element": "Au", "height_ang": -2.32, "stacking": "cubic", "neighbours_ang": "3 Au at 2.860, 3 Au at 2.870, 6 Au at 2.916", "bader_charge_e": 0.0}, {"element": "Au", "height_ang": 0.0, "stacking": "hexagonal", "neighbours_ang": "6 Au at 2.870, 6 Au at 2.916", "bader_charge_e": 0.0}]}, "perfect_crystal_r2SCAN": {"space_group": "Fm-3m (225)", "unstrained_cell_to_which_the_indices_refer": {"a_ang": 4.124, "b_ang": 4.124, "c_ang": 4.124, "alpha": 90.0, "beta": 90.0, "gamma": 90.0}, "bulk_modulus_at_fixed_shape_and_sites_GPa": 154, "stress_xx_yy_zz_GPa_tension_positive": [-4.7, -4.7, -6.6], "atoms": [{"element": "Au", "neighbours_ang": "6 Au at 2.858, 6 Au at 2.916", "bader_charge_e": 0.0}]}, "structure_r2SCAN": {"space_group": "P6_3/mmc (194)", "cell_ang": [[2.916, 0.0, 0.0], [1.458, 2.526, 0.0], [0.0, 0.0, 37.031]], "atoms_ang": ["Au 0.000 0.000 -0.034", "Au 2.916 1.684 2.276", "Au 1.458 0.842 4.588", "Au 0.000 0.000 6.899", "Au 2.916 1.684 9.223", "Au 0.000 0.000 11.548", "Au 1.458 0.842 13.859", "Au 2.916 1.684 16.170", "Au 0.000 0.000 18.481", "Au 1.458 0.842 20.792", "Au 2.916 1.684 23.103", "Au 0.000 0.000 25.414", "Au 1.458 0.842 27.739", "Au 0.000 0.000 30.063", "Au 2.916 1.684 32.375", "Au 1.458 0.842 34.686"]}, "run_times": ["r²SCAN relaxation of the perfect crystal, in the DFT code (1 atoms): 12 s on 8 vCPUs (AMD EPYC).", "r²SCAN relaxation of a fault, with single points of it and of the perfect crystal, in the DFT code (16 atoms): 350 s on 16 vCPUs (AMD EPYC).", "PBEsol search for the perfect crystal's volume, in the DFT code (1 atoms): 5 s on 8 vCPUs (AMD EPYC).", "PBEsol single points on r²SCAN's structures, in the DFT code (16 atoms): 479 s on 16 vCPUs (Intel Xeon).", "RPBE search for the perfect crystal's volume, in the DFT code (1 atoms): 5 s on 8 vCPUs (AMD EPYC).", "RPBE single points on r²SCAN's structures, in the DFT code (16 atoms): 136 s on 16 vCPUs (AMD EPYC).", "LDA search for the perfect crystal's volume, in the DFT code (1 atoms): 4 s on 8 vCPUs (AMD EPYC).", "LDA single points on r²SCAN's structures, in the DFT code (16 atoms): 145 s on 16 vCPUs (AMD EPYC)."]}